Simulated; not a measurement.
{"formula": "NaScS2", "space_group": "R-3m", "property": "Seebeck coefficient against doping and temperature", "of": {"carriers": "electrons"}, "method": {"name": "Boltzmann equation at a constant relaxation time, on r²SCAN's bands with spin–orbit coupling", "program": "The DFT code and BoltzTraP2 26.3.1", "known_error": "In our only tests with gaps over 1 eV in r²SCAN, on three oxides and TiCoSb, whose gaps reach 2.2 eV, it fell short of all 14 measured coefficients, typically by a third."}, "notes": ["BoltzTraP2 interpolated the bands from 249 k-points that symmetry leaves distinct, and misses further points near the edges by about 1 meV.", "Each mass is that of one parabolic band with as many electrons and the same conductivity or Seebeck coefficient.", "The values without an axis are for grains of all orientations side by side.", "While one sign of carrier conducts, the coefficient depends on how the relaxation time changes with energy, and not on its length. The second set of values has scattering in proportion to the density of states, which in doped crystals missed measurements by more, nearly always falling short, and sometimes had the wrong sign.", "Doping only moves the Fermi level in the static crystal's bands, which is crude at 10²¹ per cm³. Phonon drag and polarons are left out, and whether the crystal can be so doped or so heated isn't calculated.", "The remaining notes are on the crystal's structure and ground state.", "The gap in r²SCAN is typically 20 to 30% too narrow, by our tests."], "caution": "Some of these results are doubtful; see the notes after them.", "values": {"net_doping_per_cm3": [1e+18, 1e+19, 1e+20, 1e+21], "seebeck_coefficient_microvolt_per_K": {"300 K": [-580, -383, -195, -61], "600 K": [-674, -476, -282, -116], "900 K": [-731, -533, -337, -158]}, "seebeck_coefficient_with_scattering_by_density_of_states_microvolt_per_K": {"300 K": [-527, -330, -149, -31], "600 K": [-617, -420, -227, -66], "900 K": [-670, -472, -276, -102]}, "seebeck_coefficient_by_axis_microvolt_per_K": {"a": {"300 K": [-582, -385, -196, -64], "600 K": [-678, -480, -286, -121], "900 K": [-738, -540, -344, -165]}, "c": {"300 K": [-576, -378, -190, -52], "600 K": [-660, -462, -267, -92], "900 K": [-704, -506, -309, -121]}}, "conductivity_over_relaxation_time_1e18_per_ohm_m_s": {"300 K": [0.038, 0.38, 3.7, 33], "600 K": [0.035, 0.35, 3.5, 32], "900 K": [0.032, 0.32, 3.2, 30]}, "conductivity_over_relaxation_time_by_axis_1e18_per_ohm_m_s": {"a": {"300 K": [0.044, 0.44, 4.3, 40], "600 K": [0.042, 0.42, 4.1, 39], "900 K": [0.039, 0.39, 3.9, 37]}, "c": {"300 K": [0.025, 0.25, 2.5, 20], "600 K": [0.022, 0.22, 2.1, 17], "900 K": [0.018, 0.18, 1.8, 15]}}, "fermi_level_above_the_conduction_band_bottom_eV": {"300 K": [-0.11, -0.05, 0.02, 0.17], "600 K": [-0.28, -0.16, -0.03, 0.15], "900 K": [-0.47, -0.29, -0.1, 0.12]}, "conductivity_mass_in_electron_masses": {"300 K": [0.75, 0.75, 0.76, 0.85], "600 K": [0.8, 0.8, 0.81, 0.89], "900 K": [0.87, 0.87, 0.88, 0.95]}, "seebeck_mass_in_electron_masses": {"300 K": [2.0, 2.0, 2.0, 2.1], "600 K": [2.0, 2.0, 2.0, 2.2], "900 K": [2.1, 2.1, 2.1, 2.2]}, "highest_power_factor_over_relaxation_time_1e10_W_per_m_K2_s": {"300 K": 15, "600 K": 43, "900 K": 74}, "doping_at_that_power_factor_per_cm3": {"300 K": 2e+20, "600 K": 7e+20, "900 K": 1e+21}, "seebeck_coefficient_at_that_power_factor_microvolt_per_K": {"300 K": -135, "600 K": -134, "900 K": -158}, "gap_of_these_bands_eV": 2.03}, "structure": {"cell": {"a": 3.76, "c": 19.697}, "sites": [["Na", "3a", 0, 0, 0], ["Sc", "3b", 0, 0, 0.5], ["S", "6c", 0, 0, 0.2391]], "relaxed_in": "r²SCAN", "starting_structure": "a calculated one from the Materials Project"}, "ground_state": {"method": "r²SCAN", "program": "dft", "energy_above_hull_meV_per_atom": 0, "magnetic_order": "none"}, "notes_on_the_results": {"notes": ["The bands have a gap of 2.03 eV, against a gap of 2.06 eV without spin–orbit coupling.", "Within 0.3 eV of their bottom, the conduction bands have minima at the zone-boundary point k = (0, 0.5, 1) (3 valleys). Here k is in the reciprocal axes of the conventional cell. Valleys with a barrier of under 15 meV between them count as one.", "The highest power factor is sought among the dopings of 10¹⁷ to 10²¹ per cm³ that give the coefficient the carriers' own sign, and leave the Fermi level within 0.5 eV of the gap. At 900 K it is still rising at one of those limits."]}, "run_times": {"this_property": ["r²SCAN+SOC single point with band energies, 2 runs (4 atoms, 108 k-points): 14 s (bands at 58 k-points) and 14 s (bands at 70 k-points) on 4 vCPUs (Intel Xeon).", "r²SCAN+SOC single point with band energies (4 atoms, 108 k-points, bands at 161 k-points): 17 s on 16 vCPUs (Intel Xeon).", "BoltzTraP2, band interpolation and Boltzmann transport (4 atoms, 6 bands, 249 irreducible k-points): 7 s on 4 vCPUs (AMD EPYC).", "BoltzTraP2, band interpolation and search for valleys (4 atoms, 6 bands, 249 irreducible k-points): 5 s on 4 vCPUs (AMD EPYC).", "Together these used 7.2 vCPU-minutes."]}}